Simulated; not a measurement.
{"formula": "SiC", "space_group": "R3m", "property": "Pockels effect", "method": {"name": "r²SCAN perturbation theory for χ⁽²⁾, the Raman tensors, the Born charges and the vibrations at Γ, in a clamped cell at 0 K and at low optical frequency", "program": "Our DFT code for χ⁽²⁾, the Raman tensors and the refractive indices, 0.2.0 for the vibrations, the Born charges and the clamped permittivity, and 0.2.0 for the crystal's structure, with our own scripts for combining those by Veithen, Gonze and Ghosez's formula", "known_error": "In our tests on ten bulk crystals with gaps over 1.5 eV in r²SCAN, a main entry was typically 16% from the measured one and 0.6 to 1.3 times it, but three or four times off against films of AlN and GaN, and other entries were rougher."}, "notes": ["r is in Voigt's notation, with x along a and z along c. Symmetry gives the entries that aren't listed, and all change sign in the inverted crystal.", "Each largest value is over all polarisations of the light and directions of the field. The field's sense, which isn't given, is the one that makes r positive, and its parts' signs follow that.", "A field E changes the refractive index n by −n³rE/2.", "The remaining notes are on the crystal's structure and ground state.", "The gap in r²SCAN is typically 20 to 30% too narrow, by our tests."], "caution": "The crystal's structure or ground state is in some doubt; see the notes after the results.", "structure": {"cell": {"a": 3.078, "c": 37.774}, "sites": [["Si", "3a", 0, 0, 0], ["Si", "3a", 0, 0, 0.1334], ["Si", "3a", 0, 0, 0.2668], ["Si", "3a", 0, 0, 0.5334], ["Si", "3a", 0, 0, 0.7334], ["C", "3a", 0, 0, 0.05], ["C", "3a", 0, 0, 0.1834], ["C", "3a", 0, 0, 0.3167], ["C", "3a", 0, 0, 0.5835], ["C", "3a", 0, 0, 0.7835]], "relaxed_in": "r²SCAN", "starting_structure": "a calculated one from the Materials Project"}, "values": {"largest_r_pm_per_V": 0.36, "largest_n3r_pm_per_V": 6.11, "largest_n3r_over_the_permittivity_along_the_field_pm_per_V": 0.62, "of_the_largest_r": {"light_polarised": "at θ = 60° from z and φ = 30° from x", "field": "at θ = 63° from z and φ = 30° from x", "electrons_part_pm_per_V": 0.6, "ions_part_pm_per_V": -0.24, "clamped_permittivity_along_the_field": 9.88, "vibrations_that_give_most": [{"frequency_cm-1": 800, "part_pm_per_V": -0.24, "kinetic_energy": "70% on C and 30% on Si"}]}, "r_pm_per_V": {"r51": 0.29, "r13": 0.28, "r33": -0.21, "r22": -0.09}, "electrons_parts_pm_per_V": {"r51": 0.53, "r13": 0.55, "r33": -0.89, "r22": -0.15}, "ions_parts_pm_per_V": {"r51": -0.24, "r13": -0.27, "r33": 0.68, "r22": 0.07}, "refractive_indices_for_light_polarised": {"across c": 2.562, "along c": 2.604}}, "measured": ["Measured: refractive index 2.65 (15R, in the basal plane).", "Measured: refractive index 2.7609 (15R, at 467 nm, along c, prism minimum deflection).", "Measured: refractive index 2.69 (15R, at 589.5 nm, along c, 300 K)."], "ground_state": {"method": "r²SCAN", "program": "our DFT code", "energy_above_hull_meV_per_atom": 0, "magnetic_order": "none"}, "notes_on_the_results": {"notes": ["The electrons' response keeps r²SCAN's own gap, which is about 2.8 eV on its k-mesh, though a mesh can miss the band edges. The cell is clamped, as above its acoustic resonances, so the part that a piezoelectric strain adds is left out.", "The product n³r is largest for about the same light and field as r.", "The ratio of n³r to the clamped permittivity along the field is largest for about the same light and field as r.", "The structure was relaxed with older ones, and in this build has forces of up to 0.03 eV/Å. The vibrations and the Born charges have the older ones too.", "The remaining notes are on the crystal's structure and ground state.", "Another structure of this formula is level with the crystal within the error of its estimate. The estimate rests on a stored DFT result in VASP's r²SCAN, shifted by a fit to the scale of our DFT code's r²SCAN. Only the shift depends on a structure that a learned potential relaxed."]}, "run_times": {"this_property": ["Our DFT code, r²SCAN DFPT Γ-point phonons, permittivity and Born charges with their ground state (10 atoms, 121 k-points, 576-point k-mesh for the field's response in a reduced basis): 94 s on 16 vCPUs (AMD EPYC).", "Our DFT code, r²SCAN DFPT Raman tensors and χ⁽²⁾ with their ground state (10 atoms, 25 k-points, further k-points of its own for the field's response): 90 s on 16 vCPUs (Intel Xeon).", "Together these used 49 vCPU-minutes."]}}